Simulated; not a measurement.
{"material": "amorphous SiO₂/largely crystalline HfO₂ with an oxide layer of 75% Ga and 25% La", "family": "dipole layers between amorphous silica and largely crystalline hafnia", "design": {"dopant": "Ga", "codopant": "La", "share": 25}, "added_cations_1e14_per_cm2": {"Ga": 5.44, "La": 1.81}, "method": "Learned potentials made this structure. NEP89 quenched the two films, and PET-MAD relaxed them, and then, with every mass set to 25 u, melted the middle of the stack at 5000 K, held it at 3200 K for 4.5 ps, cooled it to 1400 K in 9 ps and then to 100 K, and relaxed it. r²SCAN at 500 eV (PAW, Γ point, dipole correction) then relaxed it for up to 12 steps, towards 0.12 eV/Å. Atoms tagged 0 stayed where the potentials put them, and those tagged 2 moved as one body. The undoped stacks' and crystalline oxides' values were calculated beforehand in the DFT code, with the same PAW files. A threshold shift is the vacuum step of a blank, which is the same stack with a layer of HfO₂, less this stack's.", "check_against_measurements": "This method missed its check: for six elements, differences between mean shifts were 0.32 V off, where 0.25 was allowed and predicting no change gives 0.44. That supports a large change's direction, and not its size. The other quantities are unchecked. No measured shift was compared for Ga.", "limits": "There is no silicon channel, gate metal or fixed charge, and the layer was put at the interface by hand. The potentials have no explicit long-range electrostatics. PET-MAD's energies favour large dipoles more than r²SCAN's do, so it probably exaggerates differences between layers. The slab's free faces can set its gap. The melt's height is fixed by an assumed volume for each oxide, which the added thickness mostly repeats.", "note": "This is one small glass. Its step scatters from glass to glass by 0.6 to 1.2 V, depending on the layer, so only the mean of many is a prediction. A state's shares are as the DFT code divides it among the atoms, and another division would give other shares.", "zero_of_the_shifts": "The blank only adds HfO₂ to HfO₂, which should shift nothing, yet its vacuum step lies 0.26 ± 0.05 V from that of the stack with no layer, for an unknown cause. So the zero of these shifts is unsure by about that much, and those from the blank were mostly more negative than the measured ones. This layer's mean shift is negative from the blank and positive from the stack with no layer, so the calculation doesn't show which way it moves a threshold.", "threshold_shift_of_all_cells_V": {"mean": -0.151, "standard_error": 0.07, "cells": 128, "mean_from_the_stack_with_no_layer": 0.114}, "r2SCAN": {"vacuum_step_hafnia_less_silica_eV": -0.535, "slab_gap_eV": 4.162, "highest_filled_state_shares": {"Si": 0.0, "O": 0.95, "Hf": 0.05, "La": 0.0, "Ga": 0.0}, "lowest_empty_state_shares": {"Si": 0.06, "O": 0.57, "Hf": 0.13, "La": 0.13, "Ga": 0.11}, "threshold_shift_V": -1.008, "largest_force_left_eV_per_angstrom": 0.311, "dopants": {"Ga": {"effective_coordination_number": 4.22, "oxygen_bond_angstrom": 1.877, "share_of_its_oxygens_on_Si": 0.23, "share_of_its_oxygens_on_Hf": 0.68}, "La": {"effective_coordination_number": 3.87, "oxygen_bond_angstrom": 2.335, "share_of_its_oxygens_on_Si": 0.22, "share_of_its_oxygens_on_Hf": 0.56}}, "Si_O_Si_bridges": 46, "oxygens_on_one_Si": 5, "O_O_bonds": 0}, "structure_from_the_learned_potentials": {"cell_angstrom": [10.5, 10.5, 28.0], "elements": "Si O Si Si Si O O O O Si O O Si O O O O O Si O O Si O O Si Si O Si O Si O O O O Si O O Si O Si O O O Si Si O Si Si Si O Si O O O Si O O O O O O O O Si O O O O O Si O O Hf O Hf O O O O O O Hf O O O Hf Hf O Hf O O Hf Hf Hf O O Hf O Hf O O Hf Hf Hf O Hf O O O Hf O O Hf Hf Hf O O O O O O Hf O O Hf O O O O O O O O O O Hf O O Hf Hf O O O O O La La O Ga O Ga O O O O O Ga Ga O O Ga O Ga O", "tags": "00001001110001000001110011011001110110111000011011000011100110111100100022121212221221212222211121112112212222112212212112211122222111111211111111111111111111111111", "positions_angstrom": [[8.664, 9.329, 6.034], [10.185, 8.838, 5.973], [7.684, 6.596, 5.887], [7.259, 2.282, 8.313], [7.722, 8.651, 11.423], [2.057, 10.131, 5.955], [5.978, 1.662, 7.519], [7.839, 2.24, 12.715], [4.631, 6.784, 12.22], [2.762, 2.364, 8.895], [9.453, 3.037, 5.04], [3.985, 9.291, 7.43], [4.941, 5.082, 6.06], [9.849, 9.922, 9.433], [10.035, 4.465, 7.29], [1.264, 8.725, 8.019], [8.048, 9.364, 7.554], [1.68, 3.224, 8.086], [7.469, 8.053, 8.354], [3.539, 9.13, 12.178], [3.881, 7.477, 9.842], [1.96, 9.48, 12.052], [6.226, 5.941, 5.544], [8.746, 0.332, 5.424], [5.237, 4.338, 9.01], [5.104, 5.219, 12.084], [8.416, 2.32, 7.198], [9.067, 0.551, 10.288], [4.162, 3.131, 9.098], [5.539, 1.998, 5.974], [4.389, 0.881, 5.703], [0.365, 6.274, 12.148], [10.292, 7.282, 9.808], [7.882, 1.401, 9.539], [3.386, 0.126, 6.745], [2.211, 1.987, 10.356], [0.625, 4.884, 9.765], [2.026, 5.938, 5.908], [8.118, 10.263, 11.396], [4.59, 8.206, 11.261], [6.741, 3.695, 8.877], [6.88, 1.986, 5.051], [7.811, 8.13, 5.286], [4.512, 8.522, 8.732], [0.859, 4.606, 8.203], [10.16, 1.492, 10.994], [1.162, 1.844, 11.584], [1.22, 8.806, 6.397], [10.216, 5.859, 10.698], [5.214, 5.013, 10.459], [9.922, 4.499, 5.661], [8.8, 5.603, 5.265], [1.813, 5.718, 7.509], [5.887, 7.891, 8.213], [10.291, 7.516, 13.034], [1.073, 3.144, 12.494], [5.688, 0.441, 17.072], [4.932, 5.23, 7.664], [3.539, 5.602, 5.442], [1.554, 9.164, 10.525], [1.733, 0.547, 12.402], [0.9, 5.006, 5.144], [4.922, 9.541, 10.03], [0.47, 8.716, 9.432], [7.774, 8.057, 9.928], [9.88, 7.227, 14.552], [4.967, 3.49, 5.75], [1.839, 7.519, 5.655], [0.944, 8.664, 13.015], [8.409, 1.913, 5.627], [7.998, 6.759, 7.502], [3.024, 1.074, 7.988], [6.269, 5.396, 21.434], [7.381, 3.646, 21.143], [4.578, 0.213, 18.774], [10.102, 0.143, 20.946], [6.223, 3.648, 17.375], [7.712, 1.896, 22.957], [9.148, 4.312, 14.068], [4.903, 1.893, 22.909], [10.101, 3.638, 20.942], [3.605, 0.143, 22.532], [3.123, 2.508, 15.599], [2.133, 0.142, 21.14], [7.383, 0.148, 21.144], [2.022, 8.899, 17.618], [1.018, 1.893, 21.423], [5.872, 5.486, 19.376], [1.019, 8.893, 21.425], [2.461, 8.894, 22.955], [2.46, 1.896, 22.949], [8.857, 3.643, 22.53], [1.019, 5.392, 21.424], [10.307, 3.694, 18.84], [8.17, 10.443, 17.648], [3.219, 0.008, 16.908], [6.27, 8.897, 21.432], [6.99, 7.045, 14.919], [5.081, 7.236, 15.509], [8.906, 2.158, 18.609], [4.853, 0.146, 20.949], [2.251, 5.556, 16.765], [9.96, 7.045, 18.694], [8.856, 0.145, 22.532], [7.714, 5.394, 22.96], [2.031, 1.821, 17.144], [10.155, 1.894, 22.902], [4.904, 5.394, 22.908], [2.132, 7.143, 21.142], [6.267, 1.896, 21.433], [0.936, 7.104, 17.214], [1.228, 3.742, 17.353], [3.606, 7.142, 22.534], [3.603, 3.643, 22.532], [9.859, 0.124, 18.819], [10.1, 7.142, 20.942], [4.903, 8.893, 22.905], [3.542, 5.215, 18.333], [2.46, 5.393, 22.954], [0.732, 0.08, 17.286], [5.989, 1.823, 19.31], [8.859, 7.143, 22.533], [7.713, 8.899, 22.959], [0.831, 1.835, 19.231], [4.891, 3.752, 18.821], [5.987, 7.378, 17.326], [4.852, 7.143, 20.949], [10.155, 5.391, 22.899], [4.852, 3.643, 20.95], [2.132, 3.645, 21.137], [10.155, 8.888, 22.901], [8.86, 5.056, 11.031], [0.798, 8.852, 19.227], [5.989, 8.99, 19.254], [3.47, 8.958, 19.024], [4.657, 7.117, 18.803], [0.733, 5.472, 19.377], [7.381, 7.147, 21.149], [7.212, 1.788, 17.563], [8.725, 1.407, 14.388], [5.243, 1.019, 14.042], [9.094, 5.171, 18.036], [8.646, 7.674, 16.993], [4.56, 8.969, 14.988], [8.86, 8.708, 19.293], [7.88, 5.066, 16.029], [5.797, 0.836, 12.061], [3.402, 7.398, 17.012], [3.378, 3.97, 14.457], [4.071, 4.146, 12.789], [7.444, 8.726, 18.067], [8.396, 9.979, 14.662], [3.537, 2.053, 18.507], [7.838, 2.424, 15.787], [6.533, 4.932, 12.792], [1.656, 4.75, 14.884], [8.464, 8.228, 15.19], [8.145, 4.144, 12.476], [4.022, 5.437, 15.494], [6.186, 8.716, 11.962], [0.386, 3.637, 14.124], [0.04, 1.979, 14.9], [4.618, 0.199, 15.529], [8.864, 7.968, 12.316]]}, "structure_after_r2SCAN": {"cell_angstrom": [10.5, 10.5, 28.0], "elements": "Si O Si Si Si O O O O Si O O Si O O O O O Si O O Si O O Si Si O Si O Si O O O O Si O O Si O Si O O O Si Si O Si Si Si O Si O O O Si O O O O O O O O Si O O O O O Si O O Hf O Hf O O O O O O Hf O O O Hf Hf O Hf O O Hf Hf Hf O O Hf O Hf O O Hf Hf Hf O Hf O O O Hf O O Hf Hf Hf O O O O O O Hf O O Hf O O O O O O O O O O Hf O O Hf Hf O O O O O La La O Ga O Ga O O O O O Ga Ga O O Ga O Ga O", "tags": "00001001110001000001110011011001110110111000011011000011100110111100100022121212221221212222211121112112212222112212212112211122222111111211111111111111111111111111", "positions_angstrom": [[8.664, 9.329, 6.034], [10.185, 8.838, 5.973], [7.684, 6.596, 5.887], [7.259, 2.282, 8.313], [7.672, 8.756, 11.374], [2.057, 10.131, 5.955], [5.978, 1.662, 7.519], [7.854, 2.399, 12.411], [4.63, 6.963, 12.22], [2.774, 2.369, 8.897], [9.453, 3.037, 5.04], [3.985, 9.291, 7.43], [4.941, 5.082, 6.06], [9.828, 9.966, 9.324], [10.035, 4.465, 7.29], [1.264, 8.725, 8.019], [8.048, 9.364, 7.554], [1.68, 3.224, 8.086], [7.469, 8.053, 8.354], [3.436, 9.195, 12.104], [3.845, 7.527, 9.841], [1.85, 9.484, 12.078], [6.226, 5.941, 5.544], [8.746, 0.332, 5.424], [5.245, 4.377, 9.014], [5.102, 5.407, 12.0], [8.416, 2.32, 7.198], [9.076, 0.581, 10.216], [4.16, 3.171, 9.149], [5.539, 1.998, 5.974], [4.389, 0.881, 5.703], [0.251, 6.321, 12.041], [10.215, 7.308, 9.658], [7.849, 1.394, 9.511], [3.386, 0.126, 6.745], [2.269, 1.92, 10.356], [0.61, 4.912, 9.752], [2.026, 5.938, 5.908], [8.15, 10.324, 11.328], [4.542, 8.343, 11.216], [6.73, 3.681, 8.903], [6.88, 1.986, 5.051], [7.811, 8.13, 5.286], [4.512, 8.522, 8.732], [0.859, 4.606, 8.203], [10.178, 1.558, 10.83], [1.14, 1.852, 11.52], [1.22, 8.806, 6.397], [10.142, 5.929, 10.57], [5.29, 5.192, 10.384], [9.922, 4.499, 5.661], [8.8, 5.603, 5.265], [1.813, 5.718, 7.509], [5.887, 7.891, 8.213], [10.193, 7.53, 12.979], [1.02, 3.18, 12.366], [5.248, 1.046, 16.587], [4.932, 5.23, 7.664], [3.539, 5.602, 5.442], [1.397, 9.139, 10.576], [1.548, 0.544, 12.417], [0.9, 5.006, 5.144], [4.87, 9.609, 9.966], [0.414, 8.744, 9.386], [7.742, 8.098, 9.917], [9.564, 7.264, 14.425], [4.967, 3.49, 5.75], [1.839, 7.519, 5.655], [0.922, 8.609, 13.093], [8.409, 1.913, 5.627], [7.998, 6.759, 7.502], [3.024, 1.074, 7.988], [5.888, 5.928, 20.902], [7.0, 4.178, 20.611], [4.141, 0.776, 18.271], [9.721, 0.676, 20.414], [5.844, 4.128, 16.811], [7.33, 2.429, 22.425], [9.092, 4.44, 13.761], [4.521, 2.425, 22.377], [9.72, 4.171, 20.41], [3.224, 0.675, 22.0], [2.995, 2.721, 15.148], [1.752, 0.674, 20.608], [7.001, 0.68, 20.612], [1.652, 9.378, 17.14], [0.636, 2.425, 20.891], [5.52, 6.011, 18.83], [0.638, 9.425, 20.893], [2.079, 9.426, 22.423], [2.079, 2.428, 22.417], [8.476, 4.175, 21.998], [0.638, 5.924, 20.892], [9.929, 4.217, 18.298], [7.753, 10.938, 17.098], [2.759, 0.537, 16.528], [5.889, 9.429, 20.9], [6.679, 7.589, 14.449], [4.733, 7.849, 14.973], [8.527, 2.625, 18.145], [4.472, 0.678, 20.417], [1.948, 6.072, 16.317], [9.586, 7.566, 18.193], [8.475, 0.678, 22.0], [7.332, 5.926, 22.428], [1.492, 2.241, 16.664], [9.773, 2.426, 22.37], [4.522, 5.927, 22.376], [1.75, 7.675, 20.61], [5.885, 2.428, 20.901], [0.6, 7.585, 16.756], [0.914, 4.264, 16.86], [3.224, 7.674, 22.002], [3.222, 4.175, 22.0], [9.422, 0.602, 18.315], [9.719, 7.674, 20.41], [4.522, 9.425, 22.373], [3.167, 5.759, 17.893], [2.079, 5.925, 22.422], [0.265, 0.479, 16.789], [5.61, 2.372, 18.807], [8.478, 7.676, 22.001], [7.332, 9.432, 22.427], [0.469, 2.325, 18.639], [4.514, 4.258, 18.295], [5.627, 7.988, 16.797], [4.471, 7.676, 20.417], [9.774, 5.923, 22.367], [4.471, 4.176, 20.418], [1.751, 4.177, 20.605], [9.774, 9.421, 22.369], [8.734, 5.198, 10.79], [0.407, 9.33, 18.729], [5.606, 9.524, 18.753], [3.094, 9.443, 18.534], [4.31, 7.652, 18.277], [0.327, 5.978, 18.859], [7.0, 7.679, 20.617], [6.82, 2.293, 17.087], [8.712, 1.768, 14.168], [5.013, 1.54, 13.544], [8.732, 5.616, 17.446], [8.294, 8.156, 16.596], [4.239, 9.661, 14.678], [8.459, 9.254, 18.818], [7.511, 5.485, 15.445], [5.812, 1.02, 11.758], [3.055, 7.912, 16.464], [3.313, 4.319, 14.224], [4.012, 4.367, 12.565], [7.043, 9.242, 17.574], [8.365, 10.336, 14.256], [3.152, 2.613, 18.017], [7.577, 2.804, 15.313], [6.526, 5.119, 12.746], [1.579, 5.134, 14.463], [8.231, 8.591, 14.799], [8.07, 4.264, 12.213], [3.863, 5.89, 15.141], [6.139, 8.864, 11.879], [0.348, 3.924, 13.89], [0.03, 2.37, 14.917], [4.114, 1.001, 15.058], [8.842, 8.076, 12.215]]}, "run_times": ["melt and quench of 2 cells with the learned potential PET-MAD, 64 runs (164 atoms): 2,254 to 5,695 s each on 4 vCPUs (AMD EPYC, Intel Xeon).", "r²SCAN relaxation, 128 runs (164 atoms): 129 to 1,368 s each on 16 vCPUs (AMD EPYC, Intel Xeon).", "HSE06 single point, 4 runs (164 atoms): 398 to 776 s each on 16 vCPUs (AMD EPYC)."]}